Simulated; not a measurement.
{"formula": "Au9Zn4", "space_group": "I4/m", "property": "Bader charges", "method": {"name": "r²SCAN, with Bader's analysis of the density", "program": "our DFT code", "known_error": "In our tests on over 100 crystals, our DFT code's and VASP's mean charges of an element differed by 0.01 e in the median, and by about 0.3 e at most, in perchlorates, where our DFT code's match a calculation with all the electrons."}, "notes": ["Sites are numbered by element in the order of the structure's list, and are given only where an element's atoms differ by 0.05 e or more.", "A Bader charge is not an oxidation state: in a salt it's usually smaller, and in an alloy it also counts how the atoms share the space.", "Our own script averages the atoms' charges, and gives any maximum of the density on a bond between two like atoms of a non-metal or metalloid to those atoms.", "Electrons between the atoms, as in an electride, count as an atom's unless the density has a maximum there.", "The values leave out spin–orbit coupling."], "structure": {"cell": {"a": 10.205, "c": 4.102}, "sites": [["Au", "2a", 0, 0, 0], ["Au", "8h", 0.0918, 0.3827, 0], ["Au", "8h", 0.3099, 0.5694, 0], ["Zn", "8h", 0.1345, 0.7658, 0]], "relaxed_in": "r²SCAN", "starting_structure": "a calculated one from the Open Quantum Materials Database"}, "values": {"mean_charges_e": {"Au": -0.3, "Zn": 0.68}, "charges_of_unlike_sites_e": {"Au1": -0.3, "Au2": -0.28, "Au3": -0.33}, "mean_basin_volumes_Å3": {"Au": 18.8, "Zn": 11.2}}, "ground_state": {"method": "r²SCAN", "program": "our DFT code", "energy_above_hull_meV_per_atom": 11, "magnetic_order": "none"}, "run_times": {"this_property": ["Our DFT code, r²SCAN single point with Bader charges (13 atoms, 648 k-points): 19 s on 16 vCPUs (AMD EPYC)."]}}